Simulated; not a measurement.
{"formula": "Ba3In2O6", "space_group": "I4/mmm", "property": "self-trapping of a carrier as a small polaron", "of": {"carrier": "electron"}, "method": {"name": "r²SCAN supercell at one k-point, searched from several distortions in PBEsol, with the carrier's self-interaction avoided by taking its energy from an orbital of the distorted, neutral cell and its forces from a run with a twentieth of it", "program": "VASP 6.6.1, with our DFT code for the permittivities", "known_error": "In 34 cases in oxides and halides, of which only three were free holes, it agreed with measurement on whether a carrier traps itself."}, "notes": ["A starting distortion around a single atom was calculated for In, and for no other element.", "Only a few of the crystal's bonds and sites were distorted, so a trap elsewhere isn't ruled out.", "The remaining notes are on the crystal's structure and ground state.", "The gap of an oxide of Zn, Cd, In or tetravalent Sn in r²SCAN is often half the real one."], "values": {"trapping_energy_eV": 0.0}, "structure": {"cell": {"a": 4.203, "c": 21.653}, "sites": [["Ba", "2a", 0, 0, 0], ["Ba", "4e", 0, 0, 0.1831], ["In", "4e", 0, 0, 0.3977], ["O", "4e", 0, 0, 0.3016], ["O", "8g", 0, 0.5, 0.084]], "relaxed_in": "r²SCAN", "starting_structure": "a measured one from the Crystallography Open Database"}, "ground_state": {"method": "r²SCAN", "program": "our DFT code", "energy_above_hull_meV_per_atom": 0, "magnetic_order": "none"}, "notes_on_the_results": {"notes": ["The supercell has 99 atoms, and its images lie 12.6 Å apart. In that cell, at one mean-value k-point, away from Γ, VASP relaxed two starting distortions with PBEsol, in which none bound the electron, and then the likeliest of them with r²SCAN. In r²SCAN, at that k-point, the undistorted cell's lowest empty orbital is 51% on In, 39% on O and 10% on Ba, counting only what lies within spheres about the atoms, which would miss much of it if it is s-like.", "No self-trapped electron was found. From the likeliest starting structure it spread too far to count as localised in both functionals, even when the forces that it exerts on the atoms were artificially increased. So the trapping energy is given as 0. A large polaron, wider than the cell, isn't ruled out."]}, "run_times": {"this_property": ["Our DFT code, r²SCAN single point (11 atoms, 64 k-points): 6 s on 4 vCPUs (AMD EPYC).", "Our DFT code, r²SCAN DFPT Γ-point phonons, permittivity and Born charges with their ground state (11 atoms, 100 k-points, further k-points of its own for the field's response): 35 s on 16 vCPUs (AMD EPYC).", "pydefect, finite-size charge corrections: 4 s on 4 vCPUs (AMD EPYC)."]}}